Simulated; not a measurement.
{"step": "AlCl3F* → AlCl3* + F*", "covered_by": "F*, 12 in the cell, or 8.6 a nm²", "face": "Al₃Ta(110)", "about": "Part of a network of reactions for the thermal atomic layer deposition of Al3Ta on itself. The slab was cut from the crystal at rev-vdW-DF2's lattice (a = 3.846, c = 8.550 Å), and is 8.1 Å thick, with its lowest 57% of atoms held and Al outermost. In rev-vdW-DF2 it had the lowest surface energy of 23 endings of 9 low-index faces that aren't polar, each in its smallest cell, at chemical potentials midway between those of the film's equilibria with its two neighbouring solids. In rev-vdW-DF2's tests of this slab with Cl, CO and an adatom, a finer k-mesh than the energies' moved an energy of adsorption by up to 0.01 eV (0.7%), a wider cell (where the site was the same) by 0.01 eV (0.6%), and more held layers by 0.04 eV (2.3%), where the percentages are of those energies' mean size.", "method": "Plane-wave PAW DFT in our DFT code. rev-vdW-DF2 made the structures and vibrations, from starts that learned potentials proposed, and r²SCAN+rVV10, optB88-vdW and RPBE are single points on those structures. optB88-vdW is close kin to rev-vdW-DF2, so their agreement shows little. RPBE has no dispersion, so it binds large fragments too weakly, to the slab and to each other. A star marks what is adsorbed. Energies are electronic, with no zero-point energy unless they say so. PET-MAD ran with D3 dispersion. The slab is Al66Ta18, with its lowest 48 atoms held, in a cell of 1.40 nm² by 27.5 Å, with a dipole correction. Its k-mesh is 2×2 shifted for structures and 3×3 for energies, which are extrapolated from a Gaussian smearing of 0.2 eV. Each energy had a search for lower electronic states. rev-vdW-DF2's also tested for a magnet, and the other methods have spin only where it found one. In a bond or a structure the slab's atoms are marked (s) and the layer's (l), and z is from the slab's highest atom under the layer alone. Atoms count as bonded within 1.22 times the sum of their covalent radii plus 0.1 Å, and hollows of different stacking aren't told apart. Wavenumbers are with the slab held still, so by the reduced mass the stretch of a bond to one of its atoms is too low, by up to about half where that atom is much the lighter. The layer is held still too, so the stretch of a heavy atom's bond to one of its light atoms can be several times too low. The layer's copies are spectators, and whatever the equation names is added to them. Every structure has that same count, which stay whole on the slab but are arranged anew, and its energy is taken against the layer alone, as its own search arranged it, which needn't be the lowest way. What is added can squeeze the spectators into the rest of a small cell, which can cost more than on a wide face at this coverage. Only a metal atom that is added, bare or in a complex, may bond to spectators, and not if one of its ligands is their like. Any other bond to one counts as another species, and so as another step. Whether such a layer would form, or last at a process's temperature, isn't tested here. Each reactant and product is at its lowest found, in a cell of its own with the whole layer.", "the_layer_alone_in_rev-vdW-DF2": {"copies_by_their_bonds": {"F to 2 Al": 12}}, "search": "The learned potential PET-MAD began 18 scans and 40 guesses with the bonds half made, tried tops in 112 further arrangements of the spectators, and refined the lowest. DFT tried 3 of its lowest paths, and a lower one may exist. Moves between sites, of the spectators too, are taken to be faster than the step.", "known_errors": ["Against 15 barriers of small molecules on Ru, Rh, Ir and NiAl, derived from measurements (three are those of functionals that match molecular beams, one of them RPBE), the mean absolute error was 0.41 eV (46% of the mean size) in rev-vdW-DF2, 0.50 (55%) in r²SCAN+rVV10, 0.35 (39%) in optB88-vdW and 0.16 (18%) in RPBE. On average rev-vdW-DF2 put the 7 from the gas 0.56 eV (77%) too low, the 5 splittings on the surface 0.29 eV (31%) too low and the 3 recombinations 0.28 eV (22%) too high. In rev-vdW-DF2, 29 differences between them of over 0.2 eV (0.87 on average) were 58% off, and 86% had the right sign. So rev-vdW-DF2 missed our pass mark (0.2 eV and 25%, with differences under 50% off and 85% right in sign). RPBE met it. Trends between faces are barely tested. No measured case had a halogen, a precursor or a large ligand, or was on Mo or a silicide.", "In all 26 whole reactions that were checked against tabulated enthalpies (of metal halides, carbonyls and RuO₄), all four methods put the way from the gaseous precursor to the film too far uphill, by a mean 1.6 to 1.9 eV a molecule (47% to 57% of the mean size). Their spread doesn't show this error, and how it's shared among the steps is unknown.", "That check is of clean faces. Among spectators only two values were checked, water's binding among O on Ru and CO's barrier to burning among O on Rh (with 0.44 of a layer, against the measured 0.5), and the mean absolute error was 0.18 eV (20% of the mean size) in rev-vdW-DF2, 0.33 (37%) in r²SCAN+rVV10, 0.18 (21%) in optB88-vdW and 0.27 (30%) in RPBE. These are too few for a pass.", "A lower arrangement may exist. A fragment that is no step's reactant has seldom had such a start.", "Of 161 random states and tops on covered faces, a search twice as long from another seed found one lower by over 0.1 eV for 29 (18%), by 1.12 eV at most, and only a higher one for 25. It found one for 1 of the 2 that had none.", "In 14 random cases with no spin in the narrower cells, VASP's r²SCAN+rVV10 gave the saddles' heights over their two ends within 0.008 eV of this program's on average (1.0% of their mean size), and 0.04 eV at worst."], "outcome": "On the lowest proposed path DFT couldn't converge this step's saddle, so the barrier is only an estimate, which may be too high or too low. The top is no stationary point: DFT relaxed it with its reacting coordinates held where PET-MAD's path was highest, and with springs on any other bond within the adsorbate that was about to part. Its distances from the slab were held too, as a first relaxation slid away from that point or was otherwise unsound. ", "top_above_the_reactants_eV": {"clean": {"rev-vdW-DF2": 0.34, "r²SCAN+rVV10": 0.4, "optB88-vdW": 0.34, "RPBE": 0.26}}, "in_rev-vdW-DF2": {"apart": {"AlCl3F*": "Cl to 1 Al; F to 1 Al", "F*": "F to 1 Al"}, "at_the_top": {"bonds_to_the_slab_Å": {"F5–Al(s)": [1.87], "F5–Ta(s)": [2.21]}, "own_bonds_Å": {"Al1–Cl2": 2.08, "Al1–Cl3": 2.08, "Al1–Cl4": 2.09}, "bader_charge_e": -0.84, "bader_charges_e": {"Al1": 2.35, "Cl2": -0.77, "Cl3": -0.77, "Cl4": -0.78, "F5": -0.87}, "work_function_eV": {"the_layer_alone": 5.18, "with_it": 5.13}, "wavenumbers_cm-1": "8 25 39 50 60 60 141 142 171 197 314 342 371 586 602", "to_the_nearest_spectators_Å": ["F5–F(l) 2.44", "F5–F(l) 2.61", "Cl3–F(l) 3.05"]}}, "notes": ["AlCl3* is bonded to a spectator, which the reactant and the top weren't allowed to be. So the two sides aren't alike, and no energy or rate is taken from the products.", "AlCl3F* is bound differently on the clean face (Al to 4 Al and 1 Ta; Cl to 1 Al (×3); F to 1 Al), so the two faces' values are of unlike states.", "The two faces' tops are bound in unlike ways, so their difference includes a change of path."], "doubts": ["Some of these results are doubtful; see the notes after them."], "notes_on_the_results": {"doubts": ["AlCl3F*, with the layer, moves an atom of the slab by about 1.5 Å, so it doesn't simply lie on the face as that was cut.", "In rev-vdW-DF2 1 of 5 starts of AlCl3F* didn't stay as they were. The lowest of those moved an atom of the surface by 1.9 Å, 0.40 eV above the given state.", "F*, with the layer, moves an atom of the slab by about 1.65 Å, so it doesn't simply lie on the face as that was cut.", "The top, with the layer, moves an atom of the slab by about 1.47 Å, so it doesn't simply lie on the face as that was cut."]}, "run_times": ["a search for a fragment's layers with the learned potential PET-MAD (114 atoms): 6,255 s on 16 vCPUs (AMD EPYC).", "anneals by molecular dynamics, and relaxations with a learned potential, and not DFT (96 atoms): 105 s on one shared H100.", "relaxations with a learned potential, and not DFT (96 atoms): 2 s on one shared H100.", "rev-vdW-DF2 relaxation of a slab in our DFT code, 5 runs (96 atoms): 53 to 148 s each on 16 vCPUs (AMD EPYC).", "rev-vdW-DF2 single point on a slab in our DFT code, with a search for lower electronic states, 4 runs (96 to 101 atoms): 27 to 983 s each on 16 vCPUs (AMD EPYC, Intel Xeon).", "a search for a fragment's poses with the learned potential PET-MAD (89 atoms): 430 s on 16 vCPUs (AMD EPYC).", "a search for a step's saddles with the learned potential PET-MAD, 2 runs (89 to 101 atoms): 541 to 1,903 s each on 16 vCPUs (AMD EPYC, Intel Xeon).", "a search for a fragment's poses among spectators with the learned potential PET-MAD (101 atoms): 751 s on 16 vCPUs (Intel Xeon).", "rev-vdW-DF2 search for a saddle and its ends in our DFT code, with the learned potential PET-MAD choosing the steps, 2 runs (101 atoms): 674 to 898 s each on 16 vCPUs (AMD EPYC).", "r²SCAN+rVV10 single point on a slab in our DFT code, with a search for lower electronic states, 2 runs (96 to 101 atoms): 225 to 348 s each on 16 vCPUs (Intel Xeon).", "optB88-vdW single point on a slab in our DFT code, with a search for lower electronic states, 2 runs (96 to 101 atoms): 69 to 79 s each on 16 vCPUs (AMD EPYC).", "RPBE single point on a slab in our DFT code, with a search for lower electronic states, 2 runs (96 to 101 atoms): 47 to 50 s each on 16 vCPUs (AMD EPYC).", "rev-vdW-DF2 relaxation of a held top in our DFT code, with the learned potential PET-MAD choosing the steps (101 atoms): 158 s on 16 vCPUs (AMD EPYC).", "rev-vdW-DF2 force constants of an adsorbate by finite differences in our DFT code (101 atoms): 460 s on 16 vCPUs (AMD EPYC)."]}